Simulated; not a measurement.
{"formula": "Sr2PdAu3Al4", "space_group": "P-4m2", "property": "Bader charges", "method": {"name": "r²SCAN, with Bader's analysis of the density", "program": "our DFT code", "known_error": "In our tests on over 100 crystals, our DFT code's and VASP's mean charges of an element differed by 0.01 e in the median, and by about 0.3 e at most, in perchlorates, where our DFT code's match a calculation with all the electrons."}, "notes": ["Sites are numbered by element in the order of the structure's list, and are given only where an element's atoms differ by 0.05 e or more.", "A Bader charge is not an oxidation state: in a salt it's usually smaller, and in an alloy it also counts how the atoms share the space.", "Our own script averages the atoms' charges, and gives any maximum of the density on a bond between two like atoms of a non-metal or metalloid to those atoms.", "Electrons between the atoms, as in an electride, count as an atom's unless the density has a maximum there.", "The values leave out spin–orbit coupling."], "structure": {"cell": {"a": 4.484, "c": 10.405}, "sites": [["Sr", "2g", 0, 0.5, 0.2461], ["Pd", "1a", 0, 0, 0], ["Au", "1b", 0.5, 0.5, 0], ["Au", "2g", 0, 0.5, 0.632], ["Al", "1c", 0.5, 0.5, 0.5], ["Al", "1d", 0, 0, 0.5], ["Al", "2g", 0, 0.5, 0.8826]], "relaxed_in": "r²SCAN", "starting_structure": "a calculated one from the Alexandria database"}, "values": {"mean_charges_e": {"Sr": 1.41, "Pd": -1.51, "Au": -2.48, "Al": 1.53}, "charges_of_unlike_sites_e": {"Au1": -1.96, "Au2": -2.74, "Al1": 1.49, "Al2": 1.5, "Al3": 1.57}, "mean_basin_volumes_Å3": {"Sr": 18.5, "Pd": 26.6, "Au": 35.0, "Al": 10.1}}, "ground_state": {"method": "r²SCAN", "program": "our DFT code", "energy_above_hull_meV_per_atom": 16, "magnetic_order": "none"}, "run_times": {"this_property": ["Our DFT code, r²SCAN single point with Bader charges (10 atoms, 432 k-points): 48 s on 4 vCPUs (AMD EPYC)."]}}